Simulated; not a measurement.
{"formula": "WOBr4", "space_group": "I4", "property": "point defect", "of": {"defect": "Br vacancy"}, "method": {"name": "HSE06 supercell at one k-point, with the atoms held where r²SCAN+rVV10 left them after a search in PBEsol, and corrected for its size", "program": "VASP 6.6.1, with our DFT code for the band gap and the permittivities, and pydefect 0.10.1 for the correction", "known_error": "Seven anion vacancies' levels were 0.5 eV from measured ones on average."}, "notes": ["Charges from +1 to −1 were calculated, in a supercell of 48 atoms whose images lie 11.9 Å apart. There, at one mean-value k-point, away from Γ, VASP relaxed four defect structures with PBEsol, and then, with r²SCAN+rVV10, the best at each charge that the defect held. A relaxation stops, often at its first step in the second functional, once it is predicted to gain under 4 meV more in the first or 8 meV in the second, and that gain is counted. One that runs out of steps may have up to 50 meV left. The size correction (after Kumagai and Oba) uses a static permittivity of 8.2 to 9.4 by axis.", "The remaining notes are on the crystal's structure and ground state.", "The gap of a halide in r²SCAN+rVV10 is typically 25 to 35% too narrow, by our tests.", "With spin–orbit coupling a gap in r²SCAN+rVV10 is usually too narrow, so it needn't be nearer the real one than the gap without."], "values": {"host_band_gap_eV": 1.8, "stable_charges": [1, 0], "further_charges_may_be_stable": true, "transition_levels": [{"charges": "+1/0", "above_valence_band_eV": 1.65, "below_conduction_band_eV": 0.15}]}, "structure": {"cell": {"a": 9.03, "c": 3.85}, "sites": [["W", "2a", 0, 0, 0], ["O", "2a", 0, 0, 0.4557], ["Br", "8c", 0.0715, 0.7388, 0.9377]], "relaxed_in": "r²SCAN+rVV10", "starting_structure": "a calculated one from the Materials Project"}, "ground_state": {"method": "r²SCAN+rVV10", "program": "our DFT code", "energy_above_hull_meV_per_atom": 0, "magnetic_order": "none"}, "notes_on_the_results": {"notes": ["VASP then ran HSE06 on two of the defect's structures and on the perfect cell, with the atoms held. Those are the states that were stable in r²SCAN or might become so, and the hybrid hasn't tested any other charge. The valence-band top is the perfect cell's highest level, moved by r²SCAN's step from its k-point to the true top, and the gap of 1.8 eV is HSE06's by our DFT code. These values leave out spin–orbit coupling, which narrows the ground state's gap by 0.21 eV.", "As the Fermi level rises through the gap, the defect's charge goes from +1 to 0. (+1/0) lies 1.65 eV above the valence-band top and 0.15 eV below the conduction-band bottom. No negative state was found to be stable in the gap (but no starting structure put a second electron into the first one's distortion).", "Counting from the valence-band top, the study from r²SCAN+rVV10's energies, in the same gap, has (+1/0) at 1.60 eV. That study's energy at a charge of 0 isn't plain r²SCAN's, whose self-interaction tends to spread a carrier. The trapped electron's energy is taken from its orbital, as calculated in the same structure without that carrier. Not all of that study's levels are settled.", "At a charge of +1, its nearest W (at first 2.46 Å away) moves about 0.45 Å outwards. At a charge of 0, with one unpaired electron and 66% of the atoms' spin on two W, its nearest W (at first 2.46 Å away) moves about 0.4 Å outwards."]}, "run_times": {"this_property": ["Our DFT code, r²SCAN single point, 2 runs (6 atoms): 5 s (81 k-points) and 14 s (320 k-points) on 4 vCPUs (AMD EPYC).", "Our DFT code, r²SCAN single point with band energies, 2 runs (6 atoms, 81 k-points): 7 s (bands at 18 k-points) and 14 s (bands at 79 k-points) on 4 vCPUs (AMD EPYC).", "Our DFT code, HSE06 single point with band energies (6 atoms, 162 k-points, bands at 1 k-point): 37 s on 16 vCPUs (AMD EPYC).", "Our DFT code, r²SCAN single point with band energies (6 atoms, 192 k-points, bands at 4 k-points): 12 s on 4 vCPUs (Intel Xeon).", "Our DFT code, r²SCAN DFPT Γ-point phonons, permittivity and Born charges with their ground state (6 atoms, 160 k-points, further k-points of its own for the field's response): 20 s on 16 vCPUs (Intel Xeon).", "pydefect, finite-size charge corrections, 7 runs: 2 to 3 s each on 4 vCPUs (AMD EPYC), summing to 16 s.", "Its runs, timed or not, include those on the perfect crystal, and the semilocal search for the defect's structures."]}}